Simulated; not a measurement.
{"formula": "Cd3ZnTe4", "space_group": "I-42m", "property": "shifts of the vibrations at Γ with pressure", "method": {"name": "harmonic modes at Γ, from force constants by displacements in r²SCAN+rVV10, in cells with 2% less and more volume, with the shape and atoms relaxed", "program": "The DFT code, with our own scripts for the modes and their slopes", "known_error": "In our tests on 14 insulators without moments, half of 62 measured slopes, all under 10 cm⁻¹ per GPa, were met within 0.4, and nine in ten within 1.1."}, "notes": ["A Grüneisen parameter is −d ln ν/d ln V, and a slope is that times the frequency over the bulk modulus, both at zero pressure and 0 K.", "Under 50 cm⁻¹ neither a Grüneisen parameter nor a slope counts as a value, since a small error in the forces can change them much.", "In our tests, two codes' Grüneisen parameters differed by up to 0.15 for lines above 170 cm⁻¹, and mostly by up to 0.4 for those from 90 to 150, and none under 90 was compared. For a line near 90 cm⁻¹ that pressure softens fast, they were −5.9 and −4.4.", "Polar modes are taken at their transverse frequencies.", "The values leave out spin–orbit coupling.", "The remaining notes are on the crystal's structure and ground state.", "The gap in r²SCAN+rVV10 is typically 20 to 30% too narrow, by our tests.", "With spin–orbit coupling a gap in r²SCAN+rVV10 is usually too narrow, so it needn't be nearer the real one than the gap without."], "values": {"highest_mode_slope_cm-1_per_GPa": 7.8, "highest_mode_gruneisen_parameter": 2.01, "least_gruneisen_parameter_of_modes_from_50_cm-1": -0.9, "modes": [{"frequency_cm-1": 36, "symmetry": "E", "allowed_in": "Raman and infrared", "gruneisen_parameter": null, "slope_cm-1_per_GPa": null, "kinetic_energy_and_motion": "Cd 53%, Te 41%"}, {"frequency_cm-1": 46, "symmetry": "B1", "allowed_in": "Raman", "gruneisen_parameter": null, "slope_cm-1_per_GPa": null, "kinetic_energy_and_motion": "Cd 66%, Te 34%"}, {"frequency_cm-1": 51, "symmetry": "B2", "allowed_in": "Raman and infrared", "gruneisen_parameter": -0.9, "slope_cm-1_per_GPa": -1.1, "kinetic_energy_and_motion": "Cd 43%, Te 36%, Zn 21%"}, {"frequency_cm-1": 56, "symmetry": "E", "allowed_in": "Raman and infrared", "gruneisen_parameter": -0.9, "slope_cm-1_per_GPa": -1.1, "kinetic_energy_and_motion": "Cd 44%, Te 42%"}, {"frequency_cm-1": 124, "symmetry": "A2", "allowed_in": "neither Raman nor infrared", "gruneisen_parameter": 1.4, "slope_cm-1_per_GPa": 3.8, "kinetic_energy_and_motion": "Te 100%"}, {"frequency_cm-1": 125, "symmetry": "A1", "allowed_in": "Raman", "gruneisen_parameter": 1.4, "slope_cm-1_per_GPa": 4.0, "kinetic_energy_and_motion": "Te 100%"}, {"frequency_cm-1": 127, "symmetry": "E", "allowed_in": "Raman and infrared", "gruneisen_parameter": 1.4, "slope_cm-1_per_GPa": 3.9, "kinetic_energy_and_motion": "Cd 78%; stretches Cd–Te"}, {"frequency_cm-1": 135, "symmetry": "A1", "allowed_in": "Raman", "gruneisen_parameter": 1.5, "slope_cm-1_per_GPa": 4.4, "kinetic_energy_and_motion": "Te 100%"}, {"frequency_cm-1": 138, "symmetry": "B2", "allowed_in": "Raman and infrared", "gruneisen_parameter": 1.3, "slope_cm-1_per_GPa": 4.0, "kinetic_energy_and_motion": "Cd 79%; stretches Cd–Te"}, {"frequency_cm-1": 144, "symmetry": "B2", "allowed_in": "Raman and infrared", "gruneisen_parameter": 1.7, "slope_cm-1_per_GPa": 5.3, "kinetic_energy_and_motion": "Te 56%, Cd 41%; stretches Cd–Te"}, {"frequency_cm-1": 146, "symmetry": "E", "allowed_in": "Raman and infrared", "gruneisen_parameter": 1.7, "slope_cm-1_per_GPa": 5.6, "kinetic_energy_and_motion": "Te 52%, Cd 45%; stretches Cd–Te"}, {"frequency_cm-1": 149, "symmetry": "E", "allowed_in": "Raman and infrared", "gruneisen_parameter": 2.0, "slope_cm-1_per_GPa": 6.6, "kinetic_energy_and_motion": "Te 59%, Cd 41%; stretches Cd–Te"}, {"frequency_cm-1": 162, "symmetry": "B1", "allowed_in": "Raman", "gruneisen_parameter": 1.8, "slope_cm-1_per_GPa": 6.5, "kinetic_energy_and_motion": "Te 66%, Cd 34%; stretches Cd–Te"}, {"frequency_cm-1": 170, "symmetry": "E", "allowed_in": "Raman and infrared", "gruneisen_parameter": 2.14, "slope_cm-1_per_GPa": 8.1, "kinetic_energy_and_motion": "Zn 59%, Te 40%; stretches Zn–Te"}, {"frequency_cm-1": 175, "symmetry": "B2", "allowed_in": "Raman and infrared", "gruneisen_parameter": 2.01, "slope_cm-1_per_GPa": 7.8, "kinetic_energy_and_motion": "Zn 61%, Te 39%; stretches Zn–Te"}], "bulk_modulus_GPa": 45, "percent_change_of_axes_for_1_percent_of_volume": {"a": 0.33, "c": 0.33}}, "structure": {"cell": {"a": 6.409, "c": 12.79}, "sites": [["Cd", "2a", 0, 0, 0], ["Cd", "4d", 0, 0.5, 0.25], ["Zn", "2b", 0, 0, 0.5], ["Te", "8i", 0.2377, 0.2377, 0.3803]], "relaxed_in": "r²SCAN+rVV10", "starting_structure": "a calculated one from the Alexandria database"}, "ground_state": {"method": "r²SCAN+rVV10", "program": "dft", "energy_above_hull_meV_per_atom": 4, "magnetic_order": "none"}, "notes_on_the_results": {"notes": ["A separate calculation of its harmonic spectrum, by frozen waves, found no imaginary mode at its own wavevectors."]}, "run_times": {"this_property": ["r²SCAN+rVV10 relaxation in a fixed cell, 3 runs (8 atoms, 147 k-points, 3 steps): 17 to 57 s each on 4 vCPUs, summing to 95 s.", "r²SCAN+rVV10 relaxation in a fixed cell, 2 runs (8 atoms, 147 k-points, 1 step): 8 to 9 s each on 16 vCPUs (AMD EPYC).", "r²SCAN+rVV10 finite-difference Γ-point phonons with their ground state, 4 runs (8 atoms): from 60 s (5×5×5 k-mesh) to 3.0 min (392 k-points) on 16 vCPUs (AMD EPYC), summing to 9.5 min.", "Together these used 2.7 vCPU-hours."]}}